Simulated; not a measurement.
{"formula": "SrPdPt", "space_group": "Imma", "property": "surface energy and work function", "of": {"face": "(1 0 1)", "terminations": ["Pt, with Sr at 0.56 Å beneath it as cut", "Sr, with Pd2Pt at 1.70 Å beneath it as cut"]}, "method": {"name": "r²SCAN on a slab", "program": "dft", "known_error": "In our r²SCAN tests, work functions were 0.2 eV too low on average and up to 0.7 (37 faces of 16 crystals), and five elements' mean surface energies within 21% of measurement; compounds' are untested."}, "notes": ["The surface stress is rough: in our test on one face of a metal, it went from 0.8 to 1.9 N/m with the mesh and the thickness.", "The cut breaks 18.7 Sr–Pt (3.24 to 3.26 Å), 15.0 Sr–Pd (3.23 Å), 11.2 Sr–Sr (3.39 to 3.40 Å), 7.5 Pd–Pt (2.77 Å) and 3.7 Pt–Pt (2.75 Å) bonds per nm², for the two new faces together.", "The slab's two sides differ, so its energy and stress are their means, and any pair of numbers is in the order of the terminations.", "The slab is bare and stoichiometric. A learned potential (PET-OMat) chose its cut and starting positions, from which r²SCAN relaxed it, with its middle held. A reconstruction may have been missed, and no other thickness was tried.", "The values leave out spin–orbit coupling."], "values": {"mean_surface_energy_J_per_m2": 1.2, "work_function_eV": [3.2, 2.12], "mean_tensile_surface_stress_averaged_over_directions_N_per_m": 2.5, "outer_atoms_move_out_from_slab_middle_A": [{"Pt": -0.16}, {"Sr": -0.06}]}, "structure": {"cell": {"a": 5.504, "b": 5.566, "c": 7.85}, "sites": [["Sr", "4e", 0, 0.25, 0.6232], ["Pd", "4a", 0, 0, 0], ["Pt", "4c", 0.25, 0.25, 0.25]], "relaxed_in": "r²SCAN", "starting_structure": "a calculated one from the Open Quantum Materials Database", "slab": {"atoms": 18, "thickness_A": 13.5, "surface_cell": {"a": 5.54, "b": 5.54, "gamma": 119.7}}}, "ground_state": {"method": "r²SCAN", "program": "dft", "energy_above_hull_meV_per_atom": 0, "magnetic_order": "none"}, "notes_on_the_results": {"notes": ["Another cut of this face gives 1.14 J/m²."]}, "run_times": {"this_property": ["The learned potential PET-OMat, first guess at the structure, which DFT may not use (6 atoms): 8 s on 4 vCPUs (AMD EPYC).", "The learned potential PET-OMat, screening and relaxations of candidate slabs, 3 runs (at most 112 atoms): from 43 s (1 face) to 2.2 min (12 faces) on 16 vCPUs, summing to 3.7 min.", "r²SCAN relaxation in a fixed cell, 7 runs (cell with vacuum): from 21 s (18 atoms, 49 k-points, 5 steps) to 1.9 min (36 atoms, 28 k-points, 5 steps) on 16 vCPUs, summing to 7.1 min.", "r²SCAN single point, 12 runs: from 23 s (18 atoms, 100 k-points, cell with vacuum) to 2.7 min (36 atoms, 60 k-points, cell with vacuum) on 16 vCPUs, summing to 14 min.", "r²SCAN single point, 2 runs (6 atoms, 1,500 k-points): 23 s to 2.0 min each on 4 vCPUs.", "Together these used 6.7 vCPU-hours.", "These runs were for 7 cuts of its faces together."]}}